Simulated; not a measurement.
{"step": "SiH2F* → SiH2* + F*", "face": "δ-Ni₂Si(100)", "about": "Part of a network of reactions for the thermal atomic layer deposition of Ni2Si on itself. The slab was cut from the crystal at rev-vdW-DF2's lattice (a = 5.016, b = 3.715, c = 7.040 Å), and is 6.9 Å thick, with its lowest 44% of atoms held and Ni outermost. In rev-vdW-DF2 it had the lowest surface energy, by only 1 to 3%, of 57 endings of 9 low-index faces that aren't polar, each in its smallest cell, at chemical potentials midway between those of the film's equilibria with its two neighbouring solids. In rev-vdW-DF2's tests of this slab with Cl, CO and an adatom, a finer k-mesh than the energies' moved an energy of adsorption by up to 0.007 eV (0.5%), a wider cell (where the site was the same) by 0.009 eV (0.7%), and more held layers by 0.07 eV (5.0%), where the percentages are of those energies' mean size. The film is taken to be this form of the crystal, though it may grow in another, or be amorphous.", "method": "Plane-wave PAW DFT in our DFT code. rev-vdW-DF2 made the structures and vibrations, from starts that learned potentials proposed, and r²SCAN+rVV10, optB88-vdW and RPBE are single points on those structures. optB88-vdW is close kin to rev-vdW-DF2, so their agreement shows little, and RPBE has no dispersion, so it binds large fragments too weakly. A star marks what is adsorbed. Each fragment is alone in its cell on a clean face, where a film that grows is crowded and rough. Energies are electronic, with no zero-point energy unless they say so. The slab is Ni48Si24, with its lowest 32 atoms held, in a cell of 1.05 nm² by 22.5 Å, with a dipole correction. Its k-mesh is 2×2 shifted for structures and 3×3 for energies, which are extrapolated from a Gaussian smearing of 0.2 eV. Each energy had a search for lower electronic states. rev-vdW-DF2's also tested for a magnet, and the other methods have spin only where it found one. Wavenumbers are with the slab held still, so by the reduced mass the stretch of a bond to one of its atoms is too low, by up to about half where that atom is much the lighter. Reactants and products are each at their lowest found, and apart, from runs that aren't among those timed here. Atoms count as bonded within 1.22 times the sum of their covalent radii plus 0.1 Å, and hollows of different stacking aren't told apart.", "search": "The learned potential PET-MAD began 18 scans and 40 guesses with the bonds half made, and refined the lowest, which it also tried at 24 other places. Another learned potential climbed from 32 copies of the lowest tops. DFT tried 3 of the lowest paths, and a lower one may exist. Moves between sites and conformers are taken to be faster than the step. One calculator jumped between all these structures, which is the likely cause of any warning on its trajectory's energy.", "known_errors": ["Against 15 barriers of small molecules on Ru, Rh, Ir and NiAl, derived from measurements (three are those of functionals that match molecular beams, one of them RPBE), the mean absolute error was 0.41 eV (46% of the mean size) in rev-vdW-DF2, 0.50 (55%) in r²SCAN+rVV10, 0.35 (39%) in optB88-vdW and 0.16 (18%) in RPBE. On average rev-vdW-DF2 put the 7 from the gas 0.56 eV (77%) too low, the 5 splittings on the surface 0.29 eV (31%) too low and the 3 recombinations 0.28 eV (22%) too high. In rev-vdW-DF2, 29 differences between them of over 0.2 eV (0.87 on average) were 58% off, and 86% had the right sign. So rev-vdW-DF2 missed our pass mark (0.2 eV and 25%, with differences under 50% off and 85% right in sign). RPBE met it. Trends between faces are barely tested. No measured case had a halogen, a precursor or a large ligand, or was on Mo or a silicide.", "A random 162 steps were searched again on PET-MAD alone, about three times as hard and from another seed. In rev-vdW-DF2 its top was over 0.1 eV lower (about 14% of a typical barrier) in 24, and that much higher in 11. Only 10 of the lower ones were converged saddles that lead to the products, and those were at most 0.5 eV lower.", "As a test of the program alone, VASP made r²SCAN+rVV10 single points on the same structures for 1099 steps of smaller fragments without spin. Its barriers differed from our DFT code's by a mean 0.004 eV (0.6% of their mean size), and by at most 0.03."], "outcome": "The top is a saddle that was converged on DFT's forces, with a negative curvature along its mode. DFT relaxations from its two sides gave the structures before and after it. Those could stop at 0.05 eV/Å, so either may be a shelf and no true minimum.", "top_above_the_reactants_eV": {"rev-vdW-DF2": 1.24, "r²SCAN+rVV10": 1.38, "optB88-vdW": 1.18, "RPBE": 1.32, "range": "0.20 eV, 16% of their mean size (0.20 eV without RPBE)"}, "reaction_energy_eV": {"rev-vdW-DF2": 0.95, "r²SCAN+rVV10": 1.09, "optB88-vdW": 0.87, "RPBE": 0.95, "range": "0.22 eV, 23% of their mean size (0.22 eV without RPBE)", "signs": "agree"}, "rates": {"about": "By transition-state theory, at kT/h over the highest in free energy of the top and the two sides, with no tunnelling, diffusion or count of equivalent paths. Where two fragments meet, a constant is per site, and is to be multiplied by both coverages. The adsorbate's atoms vibrate harmonically on a rigid slab, with imaginary modes and those under 50 cm⁻¹ raised to that, which understates the entropy of what is loosely bound.", "°C": [200, 300, 400], "forward": {"rev-vdW-DF2_zero_point_change_to_the_top_eV": -0.03, "rev-vdW-DF2_prefactor_over_the_top_at_300_°C_per_s": "6.5e+12", "log10_rate_constant_per_s": {"rev-vdW-DF2": [-0.1, 2.2, 3.8], "r²SCAN+rVV10": [-1.6, 0.9, 2.7], "optB88-vdW": [0.5, 2.7, 4.3], "RPBE": [-1.0, 1.5, 3.2], "range": [2.1, 1.8, 1.6], "range_without_RPBE": [2.1, 1.8, 1.6]}}, "backward": {"rev-vdW-DF2_zero_point_change_to_the_top_eV": 0.0, "rev-vdW-DF2_prefactor_over_the_top_at_300_°C_per_s": "2.0e+12", "log10_rate_constant_per_s": {"rev-vdW-DF2": [9.2, 9.8, 10.2], "r²SCAN+rVV10": [9.1, 9.7, 10.1], "optB88-vdW": [9.0, 9.6, 10.0], "RPBE": [8.3, 9.0, 9.5], "range": [0.9, 0.8, 0.7], "range_without_RPBE": [0.2, 0.2, 0.2]}}}, "in_rev-vdW-DF2": {"apart": {"SiH2F*": "Si to 3 Ni and 1 Si; H to 1 Ni (×2)", "F*": "F to 1 Si", "SiH2*": "Si to 3 Ni and 2 Si; H to 1 Ni"}, "along_the_path": {"before": {"eV_against_the_top_on_the_structures_mesh": -1.25, "parting_F1–Si2_Å": 1.61, "bonded": "Si to 3 Ni and 1 Si; H to 1 Ni (×2)"}, "top": {"eV_against_the_top_on_the_structures_mesh": 0.0, "parting_F1–Si2_Å": 2.2, "bonded": "F to 1 Si; Si to 3 Ni and 2 Si; H to 1 Ni"}, "after": {"eV_against_the_top_on_the_structures_mesh": -0.26, "parting_F1–Si2_Å": 3.11, "bonded": "F to 1 Si; Si to 3 Ni and 1 Si; H to 1 Ni"}}, "at_the_top": {"bonds_to_the_slab_Å": {"F1–Si(s)": [1.77], "Si2–Ni(s)": [2.22, 2.25, 2.55], "Si2–Si(s)": [2.86, 2.92], "H4–Ni(s)": [1.57]}, "own_bonds_Å": {"F1–Si2": 2.2, "Si2–H3": 1.5, "Si2–H4": 1.7}, "bader_charge_e": -0.35, "bader_charges_e": {"F1": -0.87, "Si2": 1.56, "H3": -0.59, "H4": -0.45}, "work_function_eV": {"clean": 4.95, "with_it": 4.95}, "d_band_centre_of_the_bonded_atoms_when_clean_eV": -1.52, "largest_move_of_a_slab_atom_Å": 0.27, "wavenumbers_cm-1": "177i 133 164 252 262 403 471 555 648 1108 1642 2107", "structure_Å": "F1 0.00 0.00 1.15; Si2 0.42 2.16 1.19; H3 -0.03 2.06 2.62; H4 2.02 1.74 1.57; Si(s) 0.55 -0.21 -0.52; Ni(s) 0.11 1.94 -1.33; Si(s) 1.70 3.67 -0.87; Ni(s) -0.49 3.85 0.02; Ni(s) 2.19 1.54 0.02"}}, "run_times": ["a search for a fragment's poses with the learned potential PET-MAD (76 atoms): 125 s on 16 vCPUs (AMD EPYC).", "a search for a step's saddles with the learned potential PET-MAD (76 atoms): 1,394 s on 16 vCPUs (AMD EPYC).", "rev-vdW-DF2 search for a saddle and its ends in our DFT code, with the learned potential PET-MAD choosing the steps, 2 runs (76 atoms): 591 to 2,342 s each on 16 vCPUs (AMD EPYC).", "rev-vdW-DF2 relaxation of a slab in our DFT code (72 atoms): 23 s on 16 vCPUs (AMD EPYC).", "rev-vdW-DF2 single point on a slab in our DFT code, with a search for lower electronic states, 3 runs (72 to 76 atoms): 21 to 543 s each on 16 vCPUs (AMD EPYC, Intel Xeon).", "r²SCAN+rVV10 single point on a slab in our DFT code, with a search for lower electronic states, 2 runs (72 to 76 atoms): 89 to 199 s each on 16 vCPUs (AMD EPYC, Intel Xeon).", "optB88-vdW single point on a slab in our DFT code, with a search for lower electronic states, 2 runs (72 to 76 atoms): 32 to 60 s each on 16 vCPUs (AMD EPYC).", "RPBE single point on a slab in our DFT code, with a search for lower electronic states, 2 runs (72 to 76 atoms): 26 to 38 s each on 16 vCPUs (AMD EPYC).", "searches for saddles and their ends with a learned potential, and not DFT (76 atoms): 7 s on one shared H100.", "rev-vdW-DF2 force constants of an adsorbate by finite differences in our DFT code (76 atoms): 589 s on 16 vCPUs (Intel Xeon)."]}